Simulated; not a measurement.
{"material": "monolayer WS₂ on Ni(110)", "family": "contacts to monolayer semiconductors", "design": {"channel": "WS2", "contact": "Ni", "face": "(110)"}, "method": "r²SCAN+rVV10 with PAW at 420 eV and 0.1 eV of Gaussian smearing relaxes one sheet on a slab at least 6.5 Å thick, from a structure that the learned potential PET-MAD has chosen and relaxed. A metal's values are the mean of two thicknesses. The free sheet's band edges are HSE06's, with spin–orbit shifts from r²SCAN in VASP.", "check_against_measurements": {"summary": "Against published spectra of 18 monolayers on clean conductors (such as those of Bruix et al.), hole barriers were 0.20 eV off (root mean square, and 0.64 at worst), and the change from one channel to another 0.13 eV off, while three monolayer transistors' electron barriers (Xing et al. and Liu et al.) were 0.16 to 0.63 eV under the calculated ones. The change from one contact to another is much less sure: in those spectra it was 0.23 eV off, no better than predicting no change (0.20), and in devices, mostly of thicker flakes that were calculated as one sheet, it was 0.34 eV off against 0.42, a gain that rests on one laboratory's series, with only 5 of 14 large calculated changes measured at half their size or more. One more measured contact gave no result, as its relaxation didn't settle. A later comparison, with one spectrum each of MoSSe, WSSe, PtTe₂, phosphorene, arsenene and PbI₂ (such as that of Sakano et al.), was worse: their hole barriers were 0.38 eV off (0.73 for phosphorene), and a change of channel 0.41 eV, against 0.73 for predicting none. Beyond those, only the dichalcogenides of Mo and W, PtSe₂, InSe and GaSe were compared. The other properties, the metallic compounds and most of the other contacts weren't.", "properties": {"electron barrier": {"bar": "missed, with an error of 0.23 eV in a change of contact in spectra, against 0.20 for predicting no change, though it met the bar in devices and, over all the spectra, for a change of channel", "least_change_taken_as_resolved": "0.45 eV"}, "hole barrier": {"bar": "missed, with an error of 0.23 eV in a change of contact in spectra, against 0.20 for predicting no change, though it met the bar in devices and, over all the spectra, for a change of channel", "least_change_taken_as_resolved": "0.45 eV"}}, "failed": {"a barrier's change between two contacts, against spectra": "an error in a change of 0.23 eV, against a bar of 0.40 and 0.20 for predicting no change, though it beat that against devices"}}, "no_result": "The electrons did not reach self-consistency.", "run_times": ["starting structure from the learned potential PET-MAD, 2 runs (80 to 88 atoms): 55 to 77 s each on 16 vCPUs (AMD EPYC, Intel Xeon).", "r²SCAN+rVV10 relaxation in our DFT code, 2 runs (80 to 88 atoms): 633 to 6,429 s each on 60 vCPUs (AMD EPYC).", "r²SCAN+rVV10 single point in our DFT code (80 atoms): 1,336 s on 60 vCPUs (AMD EPYC).", "r²SCAN+rVV10 single points on the whole and its two parts in our DFT code, 2 runs (80 to 88 atoms): 2,200 to 8,459 s each on 60 vCPUs (AMD EPYC).", "r²SCAN+rVV10 single point in our DFT code, with no result: 10,409 s on 60 vCPUs (AMD EPYC)."]}